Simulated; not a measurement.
{"conductor": "RuAl (CsCl type)", "boundary": "Σ5 (310)[001] symmetric tilt boundary", "disorientation_deg": 36.9, "guest": "P in place of Al", "series": ["The resistance that guests add to the Σ5 (310)[001] symmetric tilt boundary of RuAl (CsCl type)", "The resistance that P adds to conductors' grain boundaries"], "method": "Landauer transmission at zero bias between two semi-infinite perfect crystals, from plane-wave PAW DFT in our DFT code, in r²SCAN, PBEsol and LAK (the meta-GGA of Lebeda, Aschebrock and Kümmel), all on one structure. The junction's potential comes from a slab of 102 atoms, with about 15 Å or more of each crystal, k-points that span 38 Å or more, a Gaussian smearing of 0.1 eV and no search for lower electronic states. Each crystal's potential comes from a bulk run of its own. The plane waves fade out smoothly around 450 eV in r²SCAN, 360 eV in PBEsol and 570 eV in LAK. The conductance per area, G, is averaged over the electrons' energies at 300 K, with the atoms at rest, and is summed over 527 inequivalent k-points in r²SCAN, which the program refined. With G₁ and G₂ the perfect crystals' ballistic conductances, the specific resistance is 1/G − (1/G₁ + 1/G₂)/2, a formula that takes the arriving electrons' directions to be randomised. 1 fΩ m² is 10⁻¹⁵ Ω m². Those sizes and methods are of the cell with 3.55 guests per nm². The clean boundary has the same cutoffs, in its own repeat.", "structure_found_by": "The clean boundary is flat, ordered and at 0 K. 759 trials on interatomic potentials, ranked by the learned potential PET-MAD, proposed its forms, at the crystal's own composition. r²SCAN relaxed the best in a periodic bicrystal, whose boundaries are about 13 Å apart, and this is the lowest that ended soundly, or the simplest that ties with it. It was then set between two perfect crystals at r²SCAN's lattice, which were held at the offset of that bicrystal's grains, and r²SCAN relaxed the 18 Å between them again, in a slab with about 7 Å or more of each. At 1.18 guests per nm², a learned potential proposed the guest's sites, r²SCAN relaxed 6 of them, and the lowest sound one was taken. Each denser cell starts from that site in a smaller repeat, with no new search, so it needn't be the lowest form at its coverage, and whether it would form wasn't calculated. Every cell was relaxed as a bicrystal with guests at one of its two boundaries, whose grains could part and slide, and then between perfect crystals as the clean one was. The guests are an ordered array, and not a random one. The dilute guest had no moment over 0.1 μB, so no cell has spin.", "tests": "On 15 ordered grain boundaries in 11 conductors, 25 Å of each crystal in the slab changed the resistance by at most 0.5%. Relaxing a region about 10 Å thicker around each of those boundaries changed its resistance by at most 2%. As a second code, SIESTA with TBtrans repeated 200 of our smaller ordered boundaries in PBEsol, on the same structures and by the same formula. Of those, 95 had a guest, and 183 were drawn at random. It gave no result on 2 more. Our DFT code's whole resistance differed from SIESTA's by a median 1.3%, and by at most 20%. In seven null tests, in which the guest was the host's own atom in a shaken supercell, the resistance came within 1.5% of the clean boundary's, and our margin for a real change is twice that. Without the refined run, what the guests add in the main method moved by a median 0.2% of the clean boundary's resistance, and by at most 3%, in 51 cells of 19 cases. A null test at copper's coherent twin was then 3.6% off, so without that run the margin is 7% at a boundary that reflects under a tenth.", "lab_check": "We found no usable measurement of what a known amount of an impurity adds to a boundary's resistance. On elemental metals' clean boundaries this method missed its lab check, as in earlier studies, since real polycrystals resisted up to several times as much.", "the_dilute_site": {"about": "In r²SCAN, PBEsol and RPBE, on r²SCAN's structures, scaled to each method's lattice, at a fixed length and at 0 K. A negative energy favours the boundary over the guest's lowest such site in the bulk. In 20 tests, twice the area moved such an energy by about 0.04 eV on average (3 to 6% of the mean size), and by 0.2 eV at most. The lab check above isn't of these energies.", "sort": "in place of Al", "distance_from_the_boundary's_plane_A": 2.58, "segregation_energy_eV": {"r²SCAN": -0.61, "PBEsol": -0.59, "RPBE": -0.59}}, "by_coverage": [{"guests_per_nm2": 1.18, "guests'_spacing_along_their_rows_and_between_those_A": [8.9, 9.5], "doubts": ["Some of these results are doubtful; see the notes after them."], "results": {"r²SCAN": {"specific_resistance_fOhm_m2": 2.48, "conductance_per_fOhm_m2": 0.3084, "perfect_crystal's_ballistic_conductance_per_fOhm_m2": 1.31, "percent_of_channels_reflected": 76.4, "program's_estimate_of_the_k_sum's_error_in_the_conductance_percent": 0.7}, "PBEsol": {"specific_resistance_fOhm_m2": 2.33, "conductance_per_fOhm_m2": 0.323, "perfect_crystal's_ballistic_conductance_per_fOhm_m2": 1.31, "percent_of_channels_reflected": 75.4, "program's_estimate_of_the_k_sum's_error_in_the_conductance_percent": 0.6}, "LAK": {"specific_resistance_fOhm_m2": 2.64, "conductance_per_fOhm_m2": 0.2935, "perfect_crystal's_ballistic_conductance_per_fOhm_m2": 1.3, "percent_of_channels_reflected": 77.4, "program's_estimate_of_the_k_sum's_error_in_the_conductance_percent": 0.7}}, "clean_boundary's_specific_resistance_fOhm_m2": {"r²SCAN": 2.39, "PBEsol": 2.24, "LAK": 2.57}, "added_resistance_fOhm_m2": {"r²SCAN": 0.08, "PBEsol": 0.09, "LAK": 0.07}, "added_as_percent_of_the_clean": {"r²SCAN": 4, "PBEsol": 4, "LAK": 3}, "agreement": "The change is within our margin of 3% in some of the methods.", "in_r²SCAN": {"guest's_neighbours_within_1.25_times_its_shortest_bonds_A": {"Ru": [2.29, 2.32, 2.32, 2.44, 2.44, 2.55, 2.55], "Al": [2.81, 2.82]}, "widening_over_the_clean_boundary_A": -0.03, "grains'_slide_from_the_start_A": 0.04, "largest_change_in_a_distance_under_3.5_A_from_the_start_A": 0.03, "guest's_Bader_charge_e": -0.3}, "notes_on_the_results": {"doubts": ["In r²SCAN and PBEsol and LAK this cell or the clean one lacks the second, refined self-consistent run, so their difference is less sure.", "In the transmission's longer slab r²SCAN leaves a force of 0.11 eV/Å on a relaxed atom."]}}, {"guests_per_nm2": 3.55, "guests'_spacing_along_their_rows_and_between_those_A": [3.0, 9.4], "doubts": ["Some of these results are doubtful; see the notes after them."], "results": {"r²SCAN": {"specific_resistance_fOhm_m2": 2.65, "conductance_per_fOhm_m2": 0.2929, "perfect_crystal's_ballistic_conductance_per_fOhm_m2": 1.31, "percent_of_channels_reflected": 77.6, "program's_estimate_of_the_k_sum's_error_in_the_conductance_percent": 0.7}, "PBEsol": {"specific_resistance_fOhm_m2": 2.5, "conductance_per_fOhm_m2": 0.3063, "perfect_crystal's_ballistic_conductance_per_fOhm_m2": 1.31, "percent_of_channels_reflected": 76.7, "program's_estimate_of_the_k_sum's_error_in_the_conductance_percent": 0.8}, "LAK": {"specific_resistance_fOhm_m2": 2.84, "conductance_per_fOhm_m2": 0.2773, "perfect_crystal's_ballistic_conductance_per_fOhm_m2": 1.3, "percent_of_channels_reflected": 78.7, "program's_estimate_of_the_k_sum's_error_in_the_conductance_percent": 0.8}}, "clean_boundary's_specific_resistance_fOhm_m2": {"r²SCAN": 2.39, "PBEsol": 2.24, "LAK": 2.57}, "added_resistance_fOhm_m2": {"r²SCAN": 0.25, "PBEsol": 0.26, "LAK": 0.27}, "added_as_percent_of_the_clean": {"r²SCAN": 11, "PBEsol": 12, "LAK": 10}, "agreement": "All 3 methods with a value have it raise the resistance, by 10% to 12%.", "in_r²SCAN": {"guest's_neighbours_within_1.25_times_its_shortest_bonds_A": {"Ru": [2.25, 2.3, 2.3, 2.44, 2.44, 2.53, 2.53], "Al": [2.81, 2.84]}, "widening_over_the_clean_boundary_A": -0.09, "grains'_slide_from_the_start_A": 0.15, "largest_change_in_a_distance_under_3.5_A_from_the_start_A": 0.2, "guest's_Bader_charge_e": "left out, as the program doubted its basins"}, "notes_on_the_results": {"doubts": ["In r²SCAN and PBEsol and LAK this cell or the clean one lacks the second, refined self-consistent run, so their difference is less sure.", "In the transmission's longer slab r²SCAN leaves a force of 0.11 eV/Å on a relaxed atom."]}}], "the_boundary": {"about": "In r²SCAN, for the clean boundary in the periodic bicrystal. A bond joins unlike atoms within 3.23 Å. An atom is disturbed if its neighbours lie, as a root mean square, over a tenth of the shortest bond from their places in either grain.", "lattice_constants_A": [2.983, 2.983, 2.983], "energy_J_m2": 1.424, "excess_volume_A3_per_A2": 0.25, "repeat's_area_A2": 28.1, "the_boundary's_plane_is": "no mirror or glide plane", "disturbed_atoms_per_nm2": 42.6, "net_bonds_missing_per_nm2": 21.3, "shortest_distances_A": {"bicrystal": {"Al–Al": 2.65, "Al–Ru": 2.41, "Ru–Ru": 2.57}, "bulk": {"Al–Al": 2.98, "Al–Ru": 2.58, "Ru–Ru": 2.98}}}, "structure_at_3.55_guests_per_nm2": {"guest's_place_among_the_atoms_between_counted_from_0": 14, "repeat_in_the_plane_A": [[2.983, 0.0, 0.0], [0.0, 9.4332, 0.0]], "lower_crystal": {"fills_the_heights_below_A": 3.129, "vectors_A": [[2.983, 0.0, 0.0], [0.0, 9.4332, 0.0], [0.0, -2.83, 0.9433]], "atoms_A": [["Ru", -1.491, 6.687, 4.544], ["Al", 0.0, 5.743, 6.43]]}, "atoms_between_A": [["Al", 0.0, 4.789, 3.604], ["Ru", 1.492, 0.085, 3.596], ["Al", 0.0, 1.971, 4.55], ["Ru", 1.492, 6.687, 4.52], ["Al", 0.0, 8.571, 5.487], ["Ru", 1.492, 3.864, 5.509], ["Al", 0.001, 5.757, 6.386], ["Ru", 1.492, 1.021, 6.453], ["Al", 0.001, 2.863, 7.335], ["Ru", 1.492, 7.599, 7.362], ["Al", 0.001, 0.09, 8.296], ["Ru", 1.492, 4.754, 8.386], ["Al", 0.001, 6.678, 9.217], ["Ru", 1.492, 2.068, 9.424], ["P", 0.001, 3.931, 9.935], ["Ru", 1.492, 8.498, 10.179], ["Al", 0.001, 0.779, 11.067], ["Ru", 1.492, 5.531, 11.211], ["Al", 0.0, 7.59, 11.908], ["Ru", 0.001, 3.032, 11.999], ["Ru", 1.493, 0.967, 13.115], ["Al", 0.001, 5.418, 13.324], ["Ru", 1.493, 3.627, 14.09], ["Al", 0.001, 8.63, 14.367], ["Ru", 1.493, 6.643, 14.948], ["Al", 0.001, 1.855, 15.122], ["Al", 0.001, 4.76, 16.025], ["Ru", 1.493, 0.044, 16.113], ["Ru", 1.493, 2.882, 16.961], ["Al", 0.001, 7.544, 16.95], ["Ru", 1.493, 5.704, 17.906], ["Al", 0.002, 1.019, 17.968], ["Al", 0.002, 3.82, 18.855], ["Ru", 1.493, 8.527, 18.852], ["Al", 0.002, 6.644, 19.805], ["Ru", 1.493, 1.941, 19.826], ["Al", 0.002, 0.043, 20.745], ["Ru", 1.493, 4.761, 20.754]], "upper_crystal": {"fills_the_heights_above_A": 21.223, "vectors_A": [[-2.983, 0.0, 0.0], [0.0, -9.4332, 0.0], [0.0, 2.83, 0.9433]], "atoms_A": [["Ru", 1.493, 2.88, 16.978], ["Al", 0.002, 3.823, 18.865]]}}, "run_times": ["r²SCAN relaxation between two leads, in our DFT code (66 atoms): 15 s on one H200.", "r²SCAN relaxation of a bicrystal and its third vector, in our DFT code (156 atoms): 252 s on 32 vCPUs (AMD EPYC 9755).", "r²SCAN relaxation of a bicrystal and its third vector, in our DFT code (156 atoms): 15 s on one H200.", "r²SCAN relaxation between two leads, in our DFT code, 2 runs (66 to 198 atoms): 114 to 390 s each on 32 vCPUs (AMD EPYC 9755).", "r²SCAN transmission in our DFT code, 3 runs (102 to 306 atoms): 42 to 277 s each on one H100.", "PBEsol transmission in our DFT code (306 atoms): 236 s on one H100.", "LAK transmission in our DFT code, 2 runs (102 to 306 atoms): 68 to 321 s each on one H100.", "PBEsol transmission in our DFT code, 2 runs (102 atoms): 696 to 954 s each on 32 vCPUs (Intel Xeon).", "LAK transmission in our DFT code (102 atoms): 1,128 s on 32 vCPUs (Intel Xeon).", "r²SCAN relaxation of a bicrystal and its third vector, in our DFT code, 2 runs (52 atoms): 48 to 51 s each on 16 vCPUs (AMD EPYC)."]}